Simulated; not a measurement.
{"material": "amorphous SiO₂/largely crystalline HfO₂ with an oxide layer of 50% La and 50% Mo", "family": "dipole layers between amorphous silica and largely crystalline hafnia", "design": {"dopant": "La", "codopant": "Mo", "share": 50}, "added_cations_1e14_per_cm2": {"La": 3.63, "Mo": 3.63}, "method": "Learned potentials made this structure. NEP89 quenched the two films, and PET-MAD relaxed them, and then, with every mass set to 25 u, melted the middle of the stack at 5000 K, held it at 3200 K for 4.5 ps, cooled it to 1400 K in 9 ps and then to 100 K, and relaxed it. r²SCAN at 500 eV (PAW, Γ point, dipole correction) then relaxed it for up to 12 steps, towards 0.12 eV/Å. Atoms tagged 0 stayed where the potentials put them, and those tagged 2 moved as one body. The undoped stacks' and crystalline oxides' values were calculated beforehand in the DFT code, with the same PAW files. A threshold shift is the vacuum step of a blank, which is the same stack with a layer of HfO₂, less this stack's.", "check_against_measurements": "This method missed its check: for six elements, differences between mean shifts were 0.32 V off, where 0.25 was allowed and predicting no change gives 0.44. That supports a large change's direction, and not its size. The other quantities are unchecked. No measured shift was compared for Mo.", "limits": "There is no silicon channel, gate metal or fixed charge, and the layer was put at the interface by hand. The potentials have no explicit long-range electrostatics. PET-MAD's energies favour large dipoles more than r²SCAN's do, so it probably exaggerates differences between layers. The slab's free faces can set its gap. The melt's height is fixed by an assumed volume for each oxide, which the added thickness mostly repeats.", "note": "This is one small glass. Its step scatters from glass to glass by 0.6 to 1.2 V, depending on the layer, so only the mean of many is a prediction. A state's shares are as the DFT code divides it among the atoms, and another division would give other shares.", "zero_of_the_shifts": "The blank only adds HfO₂ to HfO₂, which should shift nothing, yet its vacuum step lies 0.26 ± 0.05 V from that of the stack with no layer, for an unknown cause. So the zero of these shifts is unsure by about that much, and those from the blank were mostly more negative than the measured ones.", "threshold_shift_of_all_cells_V": {"mean": -0.446, "standard_error": 0.066, "cells": 127, "mean_from_the_stack_with_no_layer": -0.179}, "r2SCAN": {"vacuum_step_hafnia_less_silica_eV": -0.881, "slab_gap_eV": 2.837, "highest_filled_state_shares": {"O": 0.95, "Si": 0.0, "Hf": 0.04, "Mo": 0.0, "La": 0.0}, "lowest_empty_state_shares": {"O": 0.4, "Si": 0.01, "Hf": 0.01, "Mo": 0.57, "La": 0.0}, "threshold_shift_V": -0.704, "largest_force_left_eV_per_angstrom": 0.329, "dopants": {"La": {"effective_coordination_number": 5.44, "oxygen_bond_angstrom": 2.436, "share_of_its_oxygens_on_Si": 0.26, "share_of_its_oxygens_on_Hf": 0.47}, "Mo": {"effective_coordination_number": 4.01, "oxygen_bond_angstrom": 1.782, "share_of_its_oxygens_on_Si": 0.35, "share_of_its_oxygens_on_Hf": 0.18}}, "Si_O_Si_bridges": 42, "oxygens_on_one_Si": 12, "O_O_bonds": 0}, "structure_from_the_learned_potentials": {"cell_angstrom": [10.5, 10.5, 30.0], "elements": "O O Si O O O O Si O O O Si O O O Si O Si Si O O O O O O O Si O Si Si O O O Si O O Si O Si O Si O O O O Si O O Si O Si O O O O Si O O Si O O Si Si O O Si Si O Si Si O O O Hf O Hf O Hf Hf Hf Hf Hf O O O O O Hf O O O O O O O Hf O Hf O Hf O Hf O O Hf O Hf O Hf O O O Hf O O O O Hf O O O O O Hf O Hf Hf O O O Hf O Hf O O O O Hf O Hf O O O O O O O Mo La Mo O O Mo La O O O O O O O Mo O La O O O O O La", "tags": "01110110011110011111010011011001010100000110011000001100011110110000110111122212122222121112121122212221112212111122212212121121121111112222212111111111111111111111111111", "positions_angstrom": [[8.967, 6.445, 8.215], [5.972, 9.193, 14.926], [1.913, 3.086, 11.861], [5.068, 6.786, 9.748], [9.405, 0.626, 8.101], [8.694, 6.402, 12.377], [9.514, 4.858, 10.393], [9.169, 3.607, 6.346], [5.308, 5.463, 5.387], [3.298, 2.218, 12.091], [1.17, 8.226, 11.595], [7.595, 7.489, 11.852], [3.512, 7.501, 11.659], [7.286, 8.563, 7.979], [1.901, 3.538, 7.628], [3.985, 0.809, 12.565], [7.932, 8.853, 12.695], [2.039, 4.328, 9.017], [8.902, 0.094, 9.572], [2.854, 9.456, 9.753], [4.008, 9.13, 7.468], [3.619, 4.732, 9.161], [6.119, 5.39, 7.82], [0.86, 5.498, 8.888], [5.286, 0.513, 11.585], [0.34, 10.318, 13.517], [3.455, 10.267, 8.463], [7.074, 4.798, 11.026], [2.583, 8.869, 11.244], [6.698, 5.622, 6.268], [3.082, 10.198, 5.306], [9.685, 0.53, 10.934], [2.336, 0.606, 7.639], [10.208, 0.871, 12.472], [7.866, 4.524, 5.921], [0.706, 2.121, 12.316], [9.377, 0.523, 6.474], [7.292, 7.122, 5.912], [1.704, 3.716, 6.025], [3.676, 7.601, 5.172], [1.979, 0.696, 6.044], [2.999, 10.033, 12.308], [6.054, 7.169, 12.234], [3.804, 6.419, 7.352], [4.608, 0.813, 8.986], [1.085, 6.343, 16.713], [7.283, 0.526, 9.771], [8.884, 2.026, 6.022], [8.414, 7.812, 8.889], [9.402, 3.874, 7.931], [4.685, 5.792, 8.543], [0.396, 0.261, 5.897], [1.75, 3.348, 10.255], [4.632, 5.005, 11.668], [2.661, 4.949, 5.462], [9.754, 5.168, 8.836], [0.123, 4.007, 5.664], [5.731, 2.73, 10.364], [5.82, 3.889, 11.495], [1.025, 7.384, 15.45], [7.664, 7.448, 10.269], [7.172, 8.71, 6.345], [8.553, 4.923, 11.662], [1.829, 4.488, 12.643], [8.358, 9.813, 5.976], [4.127, 9.036, 5.851], [3.829, 6.07, 5.769], [2.122, 2.226, 5.469], [4.825, 6.604, 11.338], [5.767, 1.104, 10.138], [5.762, 9.239, 5.679], [9.361, 9.018, 9.38], [3.762, 7.007, 14.455], [7.12, 3.067, 19.607], [2.189, 4.388, 19.142], [3.742, 9.377, 23.293], [0.24, 5.496, 24.773], [1.989, 1.541, 24.396], [3.88, 8.455, 19.296], [7.237, 4.133, 23.303], [5.447, 5.756, 20.667], [1.99, 6.793, 24.401], [8.98, 5.543, 22.821], [7.242, 7.941, 24.828], [8.978, 0.292, 22.81], [0.24, 7.939, 24.824], [3.786, 9.617, 21.092], [0.239, 4.13, 23.298], [7.208, 9.632, 21.22], [5.477, 1.895, 19.23], [7.268, 1.668, 21.054], [5.492, 8.263, 23.012], [8.76, 7.169, 18.906], [1.988, 5.542, 22.818], [7.279, 6.865, 21.046], [0.118, 8.456, 19.16], [7.237, 2.688, 24.826], [7.239, 9.379, 23.293], [8.986, 3.017, 23.009], [9.01, 5.717, 20.636], [8.989, 8.263, 23.009], [0.238, 9.378, 23.295], [7.234, 0.246, 24.767], [0.154, 4.43, 21.124], [7.187, 8.322, 19.677], [0.143, 9.624, 21.04], [8.985, 1.542, 24.395], [5.488, 3.016, 23.012], [1.98, 0.492, 20.58], [5.491, 5.545, 22.82], [3.701, 1.66, 21.047], [8.724, 9.756, 19.173], [8.778, 0.327, 17.339], [4.826, 2.448, 16.502], [3.741, 0.243, 24.766], [1.991, 3.013, 23.006], [0.24, 2.686, 24.819], [9.02, 0.594, 20.73], [5.487, 0.293, 22.808], [3.74, 7.938, 24.824], [7.225, 4.373, 21.174], [1.99, 8.263, 23.009], [3.521, 6.868, 20.484], [5.491, 6.792, 24.406], [5.629, 7.135, 19.139], [3.764, 3.043, 19.561], [5.487, 1.539, 24.396], [3.735, 10.474, 16.546], [3.763, 4.394, 21.183], [0.231, 0.246, 24.766], [5.467, 0.511, 20.739], [8.662, 10.028, 15.356], [1.866, 5.604, 20.68], [8.598, 1.794, 18.826], [6.669, 0.431, 16.948], [2.322, 1.734, 18.935], [7.236, 5.496, 24.783], [8.988, 6.793, 24.405], [3.736, 2.685, 24.826], [3.74, 4.13, 23.3], [1.986, 0.29, 22.813], [6.706, 1.401, 14.621], [3.739, 5.495, 24.775], [2.016, 9.413, 19.205], [6.19, 3.293, 12.963], [8.005, 7.327, 15.238], [0.228, 1.61, 20.502], [4.033, 6.529, 16.101], [0.326, 3.007, 18.476], [5.128, 0.867, 15.959], [3.838, 7.889, 17.225], [8.048, 3.577, 15.395], [7.696, 2.668, 13.931], [8.139, 5.6, 16.931], [10.252, 9.318, 17.318], [10.346, 1.384, 16.74], [8.617, 4.466, 18.991], [5.596, 5.782, 16.29], [2.557, 5.486, 16.482], [0.255, 6.895, 20.584], [8.842, 1.393, 13.266], [7.608, 8.884, 14.543], [1.238, 7.065, 18.152], [1.507, 6.615, 13.144], [8.802, 3.865, 12.805], [5.498, 4.377, 19.203], [10.408, 5.231, 16.764], [4.294, 0.875, 14.14], [5.556, 9.623, 19.232], [1.146, 10.052, 15.642]]}, "structure_after_r2SCAN": {"cell_angstrom": [10.5, 10.5, 30.0], "elements": "O O Si O O O O Si O O O Si O O O Si O Si Si O O O O O O O Si O Si Si O O O Si O O Si O Si O Si O O O O Si O O Si O Si O O O O Si O O Si O O Si Si O O Si Si O Si Si O O O Hf O Hf O Hf Hf Hf Hf Hf O O O O O Hf O O O O O O O Hf O Hf O Hf O Hf O O Hf O Hf O Hf O O O Hf O O O O Hf O O O O O Hf O Hf Hf O O O Hf O Hf O O O O Hf O Hf O O O O O O O Mo La Mo O O Mo La O O O O O O O Mo O La O O O O O La", "tags": "01110110011110011111010011011001010100000110011000001100011110110000110111122212122222121112121122212221112212111122212212121121121111112222212111111111111111111111111111", "positions_angstrom": [[8.967, 6.445, 8.215], [5.226, 9.24, 14.248], [1.749, 3.095, 11.806], [5.028, 6.776, 9.757], [9.405, 0.626, 8.101], [8.665, 6.402, 12.311], [9.466, 4.835, 10.387], [9.169, 3.607, 6.346], [5.308, 5.463, 5.387], [3.175, 2.267, 11.896], [1.074, 8.251, 11.513], [7.529, 7.436, 11.728], [3.449, 7.533, 11.623], [7.286, 8.563, 7.979], [1.901, 3.538, 7.628], [3.836, 0.872, 12.4], [7.756, 8.893, 12.4], [2.022, 4.321, 9.015], [8.871, 0.112, 9.574], [2.827, 9.451, 9.727], [4.008, 9.13, 7.468], [3.601, 4.727, 9.162], [6.119, 5.39, 7.82], [0.86, 5.498, 8.888], [5.211, 0.536, 11.552], [0.102, 10.255, 13.557], [3.455, 10.267, 8.463], [7.004, 4.798, 11.045], [2.515, 8.86, 11.214], [6.698, 5.622, 6.268], [3.082, 10.198, 5.306], [9.634, 0.558, 10.931], [2.336, 0.606, 7.639], [10.081, 0.849, 12.499], [7.866, 4.524, 5.921], [0.622, 2.076, 12.364], [9.377, 0.523, 6.474], [7.292, 7.122, 5.912], [1.704, 3.716, 6.025], [3.676, 7.601, 5.172], [1.979, 0.696, 6.044], [2.881, 10.078, 12.237], [5.996, 7.143, 12.207], [3.804, 6.419, 7.352], [4.608, 0.813, 8.986], [0.412, 6.233, 16.738], [7.256, 0.547, 9.758], [8.884, 2.026, 6.022], [8.414, 7.812, 8.889], [9.402, 3.874, 7.931], [4.685, 5.792, 8.543], [0.396, 0.261, 5.897], [1.596, 3.332, 10.198], [4.562, 5.001, 11.677], [2.661, 4.949, 5.462], [9.754, 5.168, 8.836], [0.123, 4.007, 5.664], [5.702, 2.745, 10.335], [5.741, 3.884, 11.486], [0.395, 7.25, 15.457], [7.591, 7.315, 10.166], [7.172, 8.71, 6.345], [8.491, 4.874, 11.655], [1.624, 4.515, 12.547], [8.358, 9.813, 5.976], [4.127, 9.036, 5.851], [3.829, 6.07, 5.769], [2.122, 2.226, 5.469], [4.716, 6.597, 11.336], [5.747, 1.122, 10.123], [5.762, 9.239, 5.679], [9.308, 9.021, 9.443], [3.037, 6.878, 14.288], [5.768, 2.893, 19.105], [0.885, 4.227, 18.796], [2.375, 9.198, 22.909], [-1.126, 5.317, 24.389], [0.622, 1.362, 24.013], [2.455, 8.233, 19.026], [5.87, 3.954, 22.919], [4.097, 5.573, 20.307], [0.623, 6.614, 24.017], [7.613, 5.365, 22.438], [5.875, 7.762, 24.444], [7.611, 0.114, 22.426], [-1.127, 7.76, 24.44], [2.381, 9.453, 20.73], [-1.127, 3.951, 22.915], [5.87, 9.467, 20.813], [4.098, 1.694, 18.856], [5.916, 1.521, 20.604], [4.126, 8.084, 22.628], [7.472, 7.002, 18.572], [0.622, 5.364, 22.434], [5.914, 6.709, 20.634], [-1.135, 8.308, 18.975], [5.87, 2.509, 24.442], [5.872, 9.2, 22.91], [7.619, 2.838, 22.626], [7.641, 5.508, 20.257], [7.622, 8.084, 22.625], [-1.128, 9.199, 22.911], [5.867, 0.067, 24.384], [-1.19, 4.268, 20.717], [5.815, 8.156, 19.271], [-1.148, 9.456, 20.708], [7.618, 1.364, 24.012], [4.121, 2.838, 22.628], [0.649, 0.39, 20.239], [4.124, 5.366, 22.436], [2.363, 1.503, 20.721], [7.52, 9.533, 18.866], [7.773, 0.028, 17.014], [4.704, 2.451, 16.44], [2.374, 0.064, 24.382], [0.624, 2.835, 22.623], [-1.127, 2.508, 24.435], [7.649, 0.454, 20.35], [4.12, 0.115, 22.424], [2.373, 7.759, 24.44], [5.89, 4.181, 20.747], [0.623, 8.085, 22.625], [2.233, 6.715, 20.339], [4.124, 6.613, 24.022], [4.194, 6.964, 18.801], [2.436, 2.89, 19.234], [4.121, 1.36, 24.012], [2.898, 10.84, 16.192], [2.407, 4.223, 20.827], [-1.135, 0.067, 24.382], [4.114, 0.336, 20.355], [7.864, 9.858, 15.02], [0.556, 5.478, 20.288], [7.301, 1.574, 18.405], [5.715, -0.169, 16.698], [1.004, 1.598, 18.584], [5.87, 5.318, 24.4], [7.622, 6.615, 24.021], [2.37, 2.507, 24.442], [2.373, 3.951, 22.916], [0.62, 0.112, 22.43], [6.536, 1.454, 14.784], [2.373, 5.317, 24.391], [0.679, 9.404, 18.792], [6.08, 3.228, 12.937], [7.131, 7.231, 14.811], [-1.125, 1.444, 20.17], [3.235, 6.641, 15.987], [-0.991, 2.891, 18.16], [4.516, 0.881, 15.774], [2.763, 8.14, 16.832], [7.898, 3.603, 15.37], [7.541, 2.613, 13.957], [7.338, 5.642, 16.569], [9.107, 8.936, 17.045], [9.385, 1.087, 16.58], [7.31, 4.299, 18.581], [4.871, 6.093, 16.245], [1.921, 5.452, 16.526], [-1.107, 6.716, 20.246], [8.669, 1.372, 13.223], [6.867, 8.795, 14.073], [0.558, 6.962, 18.224], [0.911, 6.595, 13.025], [8.713, 3.864, 12.832], [4.118, 4.197, 18.844], [9.647, 5.245, 16.793], [4.136, 1.155, 13.954], [4.156, 9.425, 18.91], [0.45, 9.894, 15.827]]}, "run_times": ["melt and quench of 2 cells with the learned potential PET-MAD, 64 runs (170 atoms): 2,538 to 6,444 s each on 4 vCPUs (AMD EPYC, Intel Xeon).", "r²SCAN relaxation, 128 runs (170 atoms): 143 to 1,009 s each on 16 vCPUs (AMD EPYC, Intel Xeon).", "HSE06 single point, 4 runs (170 atoms): 505 to 1,265 s each on 16 vCPUs (AMD EPYC, Intel Xeon)."]}